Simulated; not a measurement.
{"property": "XPS core-level shifts at a defect", "host": "monoclinic HfO₂", "formula": "HfO2", "space_group": "P2_1/c", "defect": "S on a site of O next to Ti on a site of Hf", "symbol": "S_O–Ti_Hf(+2)", "charge": 2, "series": ["Core-level shifts of Ti in monoclinic HfO₂", "Core-level shifts of S in monoclinic HfO₂", "Core-level shifts of the host's atoms around a guest on a site of O next to Ti on a site of Hf in monoclinic HfO₂"], "method": "Every value is calculated by DFT, and not measured, in the plane-wave PAW program VASP 6.6.1. The cell has 144 sites, on a lattice from r²SCAN in our DFT code, with one mean-value k-point, a cutoff of 410 eV and the PAW files Hf_sv_GW, O, S_GW and Ti_sv. The start is the lowest state of this charge in an earlier search of many sites, shapes and spins, in r²SCAN and HSE06. Its relaxation is in the meta-GGA r²SCAN, as a closed shell. That state's bonds, charges and core levels are used to choose at most three atoms, within 5.5 Å of the defect. On that structure, r²SCAN, the screened hybrid HSE06 and the GGA PBEsol give each one's binding energy as the difference of two total energies (ΔSCF), without and with a whole core hole. Its electron leaves the cell, the valence electrons relax, and the atoms and the other core electrons are held. The hole has no spin, and there is no spin–orbit coupling. Such an energy holds a constant of the PAW file, so only its shift is given, from a reference in the same supercell. Our own code aligns each cell with the perfect one by its far atoms' core levels, and takes out the potential of a charged defect's images, as Kumagai and Oba's point charges (Phys. Rev. B 89, 195205) in the crystal's calculated static permittivity. Bader charges are from critic2, with the smooth valence density summed in the whole density's basins, so they can differ from all-electron ones. The warm-ups start from neutral atoms' density, which in a charged cell draws a harmless warning from VASP's mixer (BRMIX).", "definitions": "A positive shift is to a higher binding energy. It's that between two peaks of one sample, with one Fermi level, in the limit of few defects. A defect that moves the Fermi level also moves all the peaks together, which isn't counted. A charged defect's own potential is counted, with no screening by free carriers or by a nearby defect of the other sign. The initial-state part is from the Kohn–Sham core level in the ground state, and the screening part is the rest, which is negative where the electrons screen the hole better than at the reference. The final state is the one that an SCF with a closed shell reached, and there are no satellites, widths or intensities. Few atoms lie beside a dilute defect, so a shift doesn't show that its peak could be seen. A small v is a vacancy.", "lab_check": "This method missed its lab check, whose mark was a mean miss of 25%. On 36 shifts of a host's atom with one or two known bonds changed, r²SCAN's mean miss was 0.63 eV, or 56% of the measured shifts' mean size (59% in HSE06 and 52% in PBEsol). Of the 34 that were measured at 0.3 eV or more, it gave 33 the right sign and 1 almost no shift, but it gave the smaller shift of Si–H in silicon the wrong sign. All are lines of O, C, Si, Ge or As, so no metal's line was checked, and none was measured at a lone defect in a bulk crystal. They are of the same bond at a surface, at an interface or in a film, where its strain, screening and charge differ. Our shift was too large in 13 of the 14 where our defect was charged (mostly O–H), and too small in 15 of the 22 where it was neutral. On 6 shifts between two forms of a guest, mostly in heavily doped or implanted samples, r²SCAN's mean miss was 2.55 eV (89%), with every sign right. Most of that miss is from two shifts in SiO₂ between forms of opposite charge, which it made about 2.5 times too large.", "known_error": "In our tests in r²SCAN, a cell about twice as large moved 35 shifts at 16 charged defects by a mean 0.02 eV (1.5% of their mean size) and at most 0.08, and 12 shifts at 6 neutral ones by a mean 0.04 eV (6%) and at most 0.15, at a deep defect in silicon. A cutoff of 600 eV with harder PAW files for the light elements moved 20 shifts by a mean 0.01 eV (0.7%). Like atoms' core levels in the perfect cells differ by up to 0.04 eV, and mostly by under 0.01, so a shift of under 0.1 eV means little. Searching 61 defects again, with three times the random moves, found a lower state at 7 of their 183 stable charges (4%).", "notes": ["In our tests on a few gas molecules, the frozen core of this PAW file for S made S 2p shifts about 6% larger than all-electron ΔSCF's in PySCF."], "lines": [{"line": "Ti 2p", "atom": "Ti1", "which": "the defect's own Ti", "neighbours_in_r²SCAN": "6 O at 1.94 to 2.19 Å and 1 S at 2.33 Å", "Bader_charge_in_r²SCAN_e": 2.2, "against": "the line of Ti_Hf(0) in the same crystal", "note": "With the hole the far atoms feel only part of the charge that they do of a hole in the perfect crystal (74% in r²SCAN and 71% in PBEsol). So some charge may have fallen towards that hole, or another final state may lie close by, and this shift is less sure.", "shift_eV": {"r²SCAN": -0.15, "HSE06": -0.22, "PBEsol": -0.14}, "agreement_between_methods": "The three methods agree on the sign. They span 0.08 eV, or 47% of their mean size.", "parts_in_r²SCAN_eV": {"initial_state": 0.09, "screening": -0.24}, "alignment_and_images_included_in_r²SCAN_eV": 0.46, "reference_sites_in_r²SCAN": [{"neighbours": "7 O at 1.89 to 2.31 Å", "Bader_charge_e": 2.32}]}, {"line": "S 2p", "atom": "S2", "which": "the defect's own S", "neighbours_in_r²SCAN": "1 O at 1.68 Å, 1 Ti at 2.33 Å and 5 Hf at 2.71 to 3.33 Å", "Bader_charge_in_r²SCAN_e": -0.01, "against": "the line of S_O(0) in the same crystal", "shift_eV": {"r²SCAN": 3.07, "HSE06": 3.2, "PBEsol": 2.92}, "agreement_between_methods": "The three methods agree on the sign. They span 0.28 eV, or 9% of their mean size.", "parts_in_r²SCAN_eV": {"initial_state": 3.18, "screening": -0.11}, "alignment_and_images_included_in_r²SCAN_eV": 0.34, "reference_sites_in_r²SCAN": [{"neighbours": "5 Hf at 2.37 to 3.18 Å and 8 O at 2.68 to 3.00 Å", "Bader_charge_e": -1.11}]}, {"line": "O 1s", "atom": "O3", "which": "the O whose bonds the defect changes most, or one of several such, which is on or near a site of its own, 1.7 Å from the nearest part of the defect", "neighbours_in_r²SCAN": "1 S at 1.68 Å, 1 Ti at 2.19 Å and 2 Hf at 2.22 to 2.26 Å", "Bader_charge_in_r²SCAN_e": -1.2, "against": "the line of O on the same kind of site in the perfect crystal", "shift_eV": {"r²SCAN": 2.42, "HSE06": 2.49, "PBEsol": 2.29}, "shift_from_the_mean_line_of_all_its_sites_eV": {"r²SCAN": 2.17, "HSE06": 2.23, "PBEsol": 2.06}, "agreement_between_methods": "The three methods agree on the sign. They span 0.20 eV, or 8% of their mean size.", "parts_in_r²SCAN_eV": {"initial_state": 2.68, "screening": -0.26}, "alignment_and_images_included_in_r²SCAN_eV": 0.41, "reference_sites_in_r²SCAN": [{"share": 0.5, "neighbours": "4 Hf at 2.14 to 2.25 Å", "Bader_charge_e": -1.35, "shift_from_the_mean_eV": 0.24}, {"is_this_atom's": true, "share": 0.5, "neighbours": "3 Hf at 2.04 to 2.14 Å", "Bader_charge_e": -1.29, "shift_from_the_mean_eV": -0.24}]}], "structure_in_r²SCAN": {"shape": "One Ti lies 0.36 Å from a 7-fold site of Hf, with 6 O at 1.94 to 2.19 Å and 1 S at 2.33 Å. One S lies between the sites, with 1 O at 1.68 Å, 1 Ti at 2.33 Å and 3 Hf at 2.71 to 3.00 Å. A 3-fold site of O is empty, 2.33 Å from the Ti and 1.38 Å from the S. Those two atoms are 2.33 Å apart. The empty site of O is of kind 2 of 2, which has 3 Hf at 2.04 to 2.14 Å in the perfect crystal.", "largest_force_eV_per_Å": 0.03, "triplet_above_the_closed_shell_at_this_structure_and_k_point_eV": 2.46, "nearest_and_most_shifted_atoms": {"columns": "atom, x, y and z (Å from the defect's middle), Bader charge (e), and initial-state shift (eV; Hf 4f, O 1s, S 2p and Ti 2p) from its own site in the perfect crystal, or for one of the defect's own atoms from its reference", "rows": ["Ti1 -1.183 -0.647 0.620 +2.20 +0.09", "S2 0.862 -0.300 -0.437 -0.01 +3.18", "O3 0.833 -1.506 0.737 -1.20 +2.68", "O4 -2.487 0.506 1.473 -1.28 +0.72", "O5 -1.927 -2.080 1.740 -1.29 +0.76", "O6 -1.558 -1.998 -0.809 -1.30 +0.57", "O7 -0.135 0.141 2.219 -1.27 +0.67", "O8 -1.861 0.524 -1.038 -1.33 +0.79", "Hf9 2.199 2.062 0.116 +2.58 +0.53", "Hf10 -0.511 1.695 -2.205 +2.61 +0.59", "O11 1.247 2.611 -1.681 -1.30 +0.63", "O12 0.782 0.237 -2.866 -1.27 +0.54", "O13 3.266 0.526 -1.144 -1.33 +0.20", "O14 0.838 3.387 0.839 -1.30 +0.48", "Hf15 2.459 -0.974 -2.514 +2.64 +0.42", "O16 1.362 -2.617 -1.866 -1.28 +0.26", "Hf17 2.104 -3.245 0.041 +2.65 +0.60", "O18 -1.093 3.079 -3.540 -1.32 +0.67"]}, "references": {"S_O(0)": "One S lies 0.70 Å from a 3-fold site of O, with 4 Hf at 2.37 to 3.05 Å and 8 O at 2.68 to 3.00 Å. The site of O that holds S is of kind 2 of 2, which has 3 Hf at 2.04 to 2.14 Å in the perfect crystal.", "Ti_Hf(0)": "One Ti lies on a 7-fold site of Hf, with 7 O at 1.89 to 2.31 Å."}, "primitive_cell_Å": ["5.1136 0.0000 -0.0068", "0.0000 5.1816 0.0000", "-0.8647 0.0000 5.2237"], "supercell_matrix": [[-1, 2, -1], [1, 2, 1], [2, -1, -1]], "nearest_image_Å": 12.4}, "run_times": ["r²SCAN relaxation in VASP, with core levels and a triplet's single point, 3 runs (144 atoms): 564 to 1,226 s each on 16 vCPUs (AMD EPYC, Intel Xeon).", "r²SCAN relaxation of the perfect cell in VASP, with core levels and Bader charges (144 atoms): 341 s on 16 vCPUs (AMD EPYC).", "r²SCAN single point in VASP, and its Bader charges in critic2, 4 runs (144 atoms): 274 to 481 s each on 16 vCPUs (AMD EPYC, Intel Xeon).", "r²SCAN single points without a core hole and with each, in VASP, from a semilocal warm-up, 4 runs (144 atoms): 305 to 1,116 s each on 16 vCPUs (AMD EPYC, Intel Xeon).", "HSE06 single point without a core hole, in VASP, from a semilocal warm-up, 4 runs (144 atoms): 1,096 to 2,131 s each on 16 vCPUs (AMD EPYC, Intel Xeon).", "HSE06 single point with a core hole, in VASP, from a semilocal warm-up, 7 runs (144 atoms): 1,254 to 14,737 s each on 16 vCPUs (AMD EPYC, Intel Xeon).", "PBEsol single points without a core hole and with each, in VASP, from a semilocal warm-up, 4 runs (144 atoms): 185 to 947 s each on 16 vCPUs (AMD EPYC, Intel Xeon).", "PBEsol single point without a core hole, in VASP, from a semilocal warm-up (144 atoms): 222 s on 16 vCPUs (AMD EPYC)."]}